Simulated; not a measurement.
{"formula": "SrMn4O8", "space_group": "C2/m", "property": "vacancy", "of": {"defect": "Sr vacancy", "charge": 0}, "method": {"name": "r²SCAN+U (U = 1.7 eV on Mn) supercell, relaxed in a fixed cell", "program": "dft", "known_error": ""}, "notes": ["It is in a ferromagnetic supercell of 78 atoms that repeats every 10.4 Å.", "In the compound the chemical potential of Sr is at most its element's, and wherever it is lower, the vacancy costs less by as much.", "Only the neutral defect was calculated, though in a crystal with a gap a charged one may cost less.", "The remaining notes are on the crystal's structure and ground state.", "In our tests on oxides, the gap in r²SCAN with a U missed measured ones by 0.5 eV on average, and was about as often too wide as too narrow.", "r²SCAN+U can choose the wrong magnetic order, or give one to a crystal that really has none."], "caution": "The crystal's structure or ground state is in some doubt; see the notes after the results.", "values": {"formation_energy_with_its_atom_put_in_its_element_eV": 7.89, "element_as": "fcc Sr (space group Fm-3m, ferromagnetic in r²SCAN, unlike the real metal; the moments lower that metal by about 8 meV per Sr atom)", "change_of_net_moment_muB": -2.0}, "structure": {"cell": {"a": 10.613, "b": 5.684, "c": 7.637, "beta": 128.12}, "sites": [["Sr", "2a", 0, 0, 0], ["Mn", "4h", 0, 0.2515, 0.5], ["Mn", "4i", 0.2589, 0, 0.5158], ["O", "4i", 0.0269, 0, 0.3559], ["O", "4i", 0.4806, 0, 0.6529], ["O", "8j", 0.2309, 0.2414, 0.3192]], "relaxed_in": "r²SCAN+U (U = 1.7 eV on Mn)", "starting_structure": "a calculated one from the Alexandria database"}, "ground_state": {"method": "r²SCAN+U", "program": "dft", "energy_above_hull_meV_per_atom": 28, "magnetic_order": "ferromagnetic", "kind_of_order_is_decided_in_this_method": false}, "notes_on_the_results": {"notes": ["Relaxing moves the nearest atoms: 6 O by 0.03 to 0.25 Å outwards.", "The crystal's gap in r²SCAN+U is 1.22 eV, and the vacancy leaves 2.0 empty states in it, about 0.9 eV above the valence band.", "If Sr's charge in the crystal is +2, as was assumed, its vacancy leaves two holes. A U can hold them on single atoms, so relaxations were started with them on chosen atoms, and with none chosen. In the lowest, they go mainly to 2 Mn at 4.4 Å from the empty site. The moment within those atoms' spheres is 2.8 μB, against 3.4 in the crystal. Of the four starts, one ended in that state. The start on 2 Mn at 4.1 Å ended with them on 2 Mn at 4.1 Å, 0.29 eV higher. The start on 1 Mn at 4.1 Å and 1 Mn at 5.7 Å ended with them on 1 Mn at 4.1 Å and 1 Mn at 4.4 Å, 0.07 eV higher. The start with none chosen ended with them on no single atom with a U, 0.40 eV higher. No start put a lone hole on a single anion. Other placements may be lower.", "One Sr lies 7.6 Å away, about as far as the supercell reaches, yet its bond to one O, which is 6.6 Å from the defect, goes from 2.54 to 2.70 Å. So the distortion may be that of the defect and its copies together, and a lone one's may differ. A learned potential (PET-OMat) gave DFT its first guess, and found no other low minimum by pushing the atoms around this vacancy. Two further starting structures for DFT had a new bond between two of the vacancy's anions. Those gave no clearly lower form. Also relaxed: the same site from a starting structure with bonded anions, 2.89 eV higher (its largest move is O's 0.78 Å and its shortest new contact is O–O at 1.45 Å); the same site from a starting structure with bonded anions, 3.07 eV higher (its largest move is O's 1.11 Å and its shortest new contact is O–O at 1.42 Å).", "The remaining notes are on the crystal's structure and ground state.", "The magnetic order is undecided, since the lowest states are too close to rank with confidence.", "The gap depends on the order: in r²SCAN+U and on the same k-points, another state, with opposed spins and no net moment, has a gap that is 0.09 eV wider."]}, "run_times": {"this_property": ["The learned potential PET-OMat, relaxations of a supercell with a vacancy (77 atoms, 1 defect position): 38 s on 16 vCPUs (AMD EPYC).", "r²SCAN+U relaxation in a fixed cell, 12 runs (8 k-points, spin-polarised): from 53 s (77 atoms, 8 steps) to 9.3 min (77 atoms, 14 steps) on 16 vCPUs, summing to 56 min.", "r²SCAN+U single point, 2 runs (13 atoms, spin-polarised): 25 s (48 k-points) and 36 s (96 k-points) on 4 vCPUs (Intel Xeon).", "r²SCAN+U single point (77 atoms, 16 k-points, spin-polarised): 1.9 min on 16 vCPUs (Intel Xeon).", "Together these used 16 vCPU-hours.", "Its runs, timed or not, include those on the perfect crystal, but not any shared ones behind its element's energy."]}}